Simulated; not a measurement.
{"material": "amorphous Ge₄₁Si₂₅Se₂₉S₅", "family": "infrared chalcogenide glasses", "design": {"base": "Ge", "second": "Se", "second_percent": 29, "third": "Si", "third_percent": 25, "fourth": "S", "fourth_percent": 5}, "nominal_atomic_percent": {"Ge": 41.0, "S": 5.0, "Se": 29.0, "Si": 25.0}, "method": "One cell of this glass, which learned potentials quenched from the melt and DFT then relaxed. One cell's values scatter about the glass's. The melts were cooled under a load, which was chosen to bring six trial glasses near their measured densities. So fast a quench leaves more disorder than a real glass has, and the composition may really crystallise or unmix. VASP then calculated the cells in r²SCAN+rVV10 at one k-point, without spin. A cell counts as relaxed if no force is over 0.15 eV/Å. A learned potential proposes how the ions follow a strain or a field, and directions in which it slides are pinned. That can leave one cell's modulus a fifth too high. The moduli are Voigt's averages, an upper bound. Neighbours are counted within 0.4 Å of the sum of their covalent radii but not across four-membered rings, and their means are over the atoms. The mean bond length averages each kind of bond's median. The formation energy is from the elements' crystals and molecules, whose runs had their own cutoff and k-meshes, with no correction. The electrons' responses are plain r²SCAN's. The spectrum is of independent electrons on a finer mesh, with the empty bands raised by HSE06's shift. Tauc's line is fitted where α is 100,000 to 400,000 per cm. The index is at 1550 nm, from that spectrum alone. The index leaves out the defects' absorption, below the Tauc gap or under 0.25 eV in r²SCAN. A nearly gapless cell's index can be a fifth from the others'.", "check_against_measurements": {"summary": "Against measurements on chalcogenide films and glasses, this method's mean error, and its root-mean-square error in a change, were: density 3% low and 4% (32 cases, and 1 with no value); Young's modulus 14% low and 20% (32 cases); index 7% high and 11% (18 cases); dielectric constant κ 4% high and 24% (8 cases, and 2 with no value); Tauc gap 22% low and 29% (27 cases). Over amorphous materials of all sorts, they were 1% high and 2% for 50 bond lengths, and 1% high and 13% for 53 coordination numbers. Between like materials the Tauc gap did no better than predicting no change. There were too few cases to judge dielectric constant κ. No formation energy or thermal conductivity was compared.", "properties": {"density": {"bar": "met", "least_change_taken_as_resolved": "10%"}, "Young's modulus": {"bar": "missed, with an error in a change of 20%, against a bar of 13% and 44% for predicting no change", "least_change_taken_as_resolved": "22%"}, "refractive index": {"bar": "missed, with an error in a change of 11%, against a bar of 3.5% and 22% for predicting no change", "least_change_taken_as_resolved": "13%"}, "mean bond length": {"bar": "missed, with an error in a change of 2.7% among films, against a bar of 2% and 22% for predicting no change", "least_change_taken_as_resolved": "4%"}, "mean coordination number": {"bar": "missed, with an error in a change of 13% (15% among films), against a bar of 10% and 69% for predicting no change", "least_change_taken_as_resolved": "17%"}}, "failed": {"Tauc gap, between like materials": "an error in a change of 29%, against a bar of 9% and 24% for predicting no change"}}, "atoms_in_the_cell": {"Ge": 41, "S": 5, "Se": 29, "Si": 25}, "density_g_per_cm3": 4.118, "youngs_modulus_gpa": 46.975, "mean_coordination": 3.3, "mean_bond_length_angstrom": 2.412, "formation_energy_ev_per_atom": -0.054, "bulk_modulus_gpa": 32.718, "shear_modulus_gpa": 18.631, "failures": [], "structure_from_the_learned_potential": {"cubic_cell_side_angstrom": 13.562, "positions_angstrom": {"Ge": [[12.878, 2.542, 2.747], [4.648, 5.259, 13.513], [5.219, 6.334, 2.109], [9.624, 1.09, 4.662], [5.298, 3.437, 10.318], [0.733, 5.072, 5.957], [9.812, 12.434, 7.845], [7.091, 9.288, 11.274], [0.742, 12.196, 13.227], [11.194, 12.497, 1.593], [3.372, 1.417, 3.99], [0.284, 3.633, 0.546], [7.476, 4.494, 4.92], [10.837, 2.518, 6.325], [12.672, 6.994, 2.415], [2.371, 4.499, 12.91], [9.557, 11.902, 13.324], [9.601, 5.298, 1.33], [10.438, 6.706, 5.155], [3.013, 9.284, 0.088], [10.718, 1.252, 2.363], [3.72, 2.347, 6.297], [8.91, 2.864, 1.665], [2.754, 8.597, 9.865], [12.956, 3.157, 5.213], [4.033, 0.035, 0.526], [10.76, 0.084, 9.701], [1.522, 6.076, 3.78], [3.108, 11.573, 12.791], [5.832, 12.807, 6.284], [7.667, 6.011, 2.771], [3.915, 5.092, 3.888], [0.118, 12.109, 2.117], [5.976, 11.174, 10.141], [0.742, 6.011, 11.745], [3.582, 10.998, 10.454], [8.186, 0.08, 6.424], [1.481, 3.382, 9.23], [6.93, 13.304, 10.913], [5.853, 3.503, 6.47], [4.678, 12.761, 3.895]], "S": [[3.12, 1.1, 11.937], [13.273, 6.248, 7.669], [11.065, 5.328, 3.247], [11.189, 8.963, 8.113], [7.861, 5.722, 12.114]], "Se": [[7.623, 12.721, 1.125], [7.078, 6.479, 8.684], [0.917, 9.567, 7.646], [7.682, 2.351, 3.769], [5.074, 9.907, 2.919], [9.292, 2.252, 12.015], [1.12, 0.922, 2.532], [11.097, 8.562, 1.047], [7.043, 9.292, 0.141], [1.474, 9.203, 1.928], [12.557, 5.578, 13.374], [8.545, 8.03, 3.952], [9.055, 4.064, 6.943], [9.854, 11.388, 3.348], [12.548, 11.041, 11.983], [9.397, 9.659, 10.809], [11.298, 4.15, 9.829], [3.611, 6.037, 7.805], [12.049, 8.571, 4.531], [2.46, 11.567, 4.767], [2.555, 7.867, 5.082], [4.158, 3.06, 2.462], [4.488, 6.903, 11.55], [7.842, 9.465, 7.071], [11.732, 12.046, 6.412], [0.54, 1.203, 6.115], [13.036, 2.184, 12.313], [1.281, 8.411, 12.0], [4.375, 9.452, 7.221]], "Si": [[2.945, 9.512, 3.633], [2.478, 4.129, 7.257], [7.432, 2.328, 13.393], [5.09, 8.478, 1.067], [3.033, 3.128, 11.061], [11.514, 2.145, 8.667], [1.002, 0.559, 11.866], [9.252, 0.004, 11.521], [0.19, 1.628, 8.345], [4.524, 0.614, 7.847], [0.858, 13.402, 9.616], [7.554, 2.155, 7.488], [6.397, 4.132, 12.334], [6.129, 10.875, 7.722], [13.405, 5.09, 9.501], [6.199, 1.451, 9.346], [10.411, 9.235, 3.038], [6.303, 0.262, 13.198], [2.929, 12.634, 8.776], [5.467, 4.884, 8.396], [9.438, 10.14, 8.552], [12.565, 12.059, 9.948], [2.656, 10.994, 7.102], [12.475, 10.678, 8.065], [6.666, 6.981, 10.864]]}}, "structure_relaxed_by_dft": {"cubic_cell_side_angstrom": 13.521, "positions_angstrom": {"Ge": [[12.799, 2.532, 2.806], [4.633, 5.323, 13.398], [5.251, 6.411, 1.969], [9.511, 1.296, 4.723], [5.326, 3.426, 10.314], [0.839, 5.076, 5.929], [9.836, 12.371, 7.818], [7.076, 9.236, 11.244], [0.709, 12.154, 13.236], [11.102, 12.494, 1.589], [3.34, 1.371, 3.994], [0.247, 3.688, 0.64], [6.619, 4.539, 4.486], [10.781, 2.591, 6.463], [12.591, 6.98, 2.507], [2.324, 4.545, 12.909], [9.415, 11.735, 13.383], [9.577, 5.252, 1.356], [10.284, 6.634, 5.248], [2.913, 9.175, 13.451], [10.581, 1.282, 2.413], [3.841, 2.391, 6.264], [8.764, 2.875, 1.686], [2.677, 8.65, 9.609], [12.872, 3.229, 5.265], [4.027, 13.449, 0.568], [10.757, 0.068, 9.708], [1.802, 5.938, 3.674], [3.055, 11.5, 12.709], [5.858, 12.779, 6.316], [7.631, 6.05, 2.696], [4.199, 4.854, 3.635], [0.054, 12.024, 2.196], [5.968, 11.094, 10.106], [0.685, 6.013, 11.695], [3.544, 10.963, 10.369], [8.2, 0.078, 6.411], [1.584, 3.368, 9.22], [6.922, 13.208, 10.902], [6.026, 3.44, 6.564], [4.724, 12.721, 3.968]], "S": [[3.133, 1.087, 11.908], [13.409, 6.316, 7.687], [10.951, 5.287, 3.338], [11.226, 8.894, 8.167], [7.845, 5.692, 12.087]], "Se": [[7.501, 12.685, 1.253], [7.098, 6.525, 8.642], [0.985, 9.521, 7.543], [7.419, 2.327, 3.707], [4.863, 10.18, 2.546], [9.222, 2.212, 11.898], [1.072, 0.893, 2.567], [11.059, 8.516, 1.148], [7.042, 9.301, 0.126], [1.363, 9.097, 1.8], [12.469, 5.602, 13.354], [8.441, 8.001, 4.0], [9.057, 3.983, 7.419], [9.732, 11.365, 3.379], [12.486, 10.989, 11.964], [9.397, 9.567, 10.788], [11.376, 4.195, 9.815], [3.725, 6.028, 7.7], [11.922, 8.533, 4.64], [2.435, 11.573, 4.705], [2.761, 7.84, 4.923], [4.044, 2.848, 2.222], [4.433, 6.816, 11.383], [7.896, 9.458, 7.008], [11.775, 11.973, 6.378], [0.525, 1.216, 6.102], [13.051, 2.243, 12.279], [1.157, 8.401, 11.789], [4.392, 9.462, 7.155]], "Si": [[2.872, 9.522, 3.461], [2.556, 4.113, 7.238], [7.401, 2.286, 13.343], [5.023, 8.512, 0.932], [3.063, 3.126, 11.09], [11.574, 2.143, 8.729], [1.005, 0.562, 11.875], [9.239, 13.436, 11.553], [0.263, 1.621, 8.345], [4.543, 0.639, 7.845], [0.888, 13.349, 9.616], [7.666, 2.11, 7.611], [6.385, 4.117, 12.33], [6.179, 10.837, 7.708], [13.474, 5.075, 9.461], [6.207, 1.422, 9.364], [10.331, 9.227, 3.13], [6.267, 0.235, 13.184], [2.943, 12.629, 8.74], [5.537, 4.874, 8.403], [9.468, 10.076, 8.545], [12.569, 11.996, 9.926], [2.688, 11.025, 7.012], [12.495, 10.622, 8.043], [6.653, 6.939, 10.822]]}}, "run_times": ["melt and quench on a learned NEP in LAMMPS, and an anneal on PET-MAD-S 1.6, 6 runs (100 atoms): 928 to 1,467 s each on 4 vCPUs (AMD EPYC, Intel Xeon).", "r²SCAN+rVV10 relaxation in VASP, 6 runs (100 atoms): 349 to 1,854 s each on 16 vCPUs (AMD EPYC).", "r²SCAN response to a field in VASP, 3 runs (100 atoms): 1,053 to 2,413 s each on 16 vCPUs (AMD EPYC, Intel Xeon).", "r²SCAN+rVV10 force constants in VASP, 3 runs (100 atoms): 621 to 659 s each on 16 vCPUs (AMD EPYC).", "r²SCAN+rVV10 elastic constants in VASP, 6 runs (100 atoms): 591 to 1,026 s each on 16 vCPUs (AMD EPYC, Intel Xeon).", "HSE06 levels in VASP, 4 runs (100 atoms): 116 to 232 s each on 16 vCPUs (AMD EPYC).", "r²SCAN optical spectrum in VASP, 4 runs (100 atoms): 355 to 724 s each on 16 vCPUs (AMD EPYC).", "r²SCAN response to a field in VASP, with no result: 179 s on 16 vCPUs (Intel Xeon)."]}